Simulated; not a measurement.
{"reaction": "LaCl3(thf) → LaCl3 + THF", "what": "Loss of thf from trichloro(tetrahydrofuran)lanthanum as a neutral molecule, in the gas", "ligands": {"thf": "tetrahydrofuran"}, "about": "Each species is calculated as one uncharged molecule in vacuum, in its lowest form found, whatever its form in a real solid, liquid or vapour. Molecules are chosen to fill series, and some have never been made.", "series": ["Loss of thf from MCl3(thf) as a neutral molecule, in the gas", "Loss of L from LaCl3L as a neutral molecule, in the gas"], "method": {"program": "The DFT code, in Gaussian basis sets, with all electrons and scalar relativity (X2C).", "structures": "Shapes, conformers and spins were searched with the learned potential OrbMol-v2. The lowest few of each spin were then relaxed in PBE0-D3(BJ), which also gave the harmonic vibrations. That used x2c-TZVPPall on C and H, and the energies' basis on other atoms.", "energies": "Single points on those structures, each with a search for lower electronic states, in x2c-TZVPPall (quadruple zeta from K on) with added diffuse functions, and with no counterpoise correction. Open shells are unrestricted, and so is a singlet where that lowers it. Each species has the spin that is lowest in ωB97M-V, which is the main method. ωB97M(2) is a double hybrid.", "CCSD(T)": "On restricted Hartree–Fock orbitals, in x2c-TZVPPall, plus MP2's change on going to x2c-QZVPPall with added diffuse functions. Hf to Hg instead have cc-pwCVTZ-PP and cc-pwCVQZ-PP, with core potentials. The valence is correlated, with any shells just under it, and the rest is frozen. It isn't extrapolated to a complete basis.", "thermal_terms": "An ideal gas at 1 bar, of rigid rotors with PBE0-D3(BJ)'s unscaled harmonic vibrations. The entropy of modes under about 100 cm⁻¹ is damped by Grimme's formula. Only one conformer counts, so entropies and free energies of floppy molecules are rough. All the methods share these terms, and the spin–orbit shift.", "charges_and_bond_orders": "Intrinsic charges and spin populations come from the DFT code's own form of intrinsic atomic orbitals, and bond orders are Wiberg–Mayer indices in similar orbitals.", "spin_orbit_coupling": "Its shift is that of self-consistent two-component PBE0, in a triple-zeta basis with spin–orbit core potentials on heavy atoms. A light degenerate radical has its first-order lowering instead, and a free F, Cl or Br atom has its hydride's shift plus that lowering (an atom's from the DFT code's built-in PBE atom)."}, "check_against_measurements": "This reaction counts as unchecked, as the check had too few cases like it. On 25 measured binding enthalpies of neutral ligands (mostly CO on transition metals, and amines and ethers on group 13), ωB97M-V is off by a mean of 13 kJ/mol (12%), and misses the marks that were set beforehand.", "check_of_the_search": "Of 139 random reactions that were searched again, with 2.5 times the effort and other random starts, 0 of 263 species and 2 of 32 saddles came out over 4 kJ/mol lower. The largest fall in a barrier was 41 kJ/mol (13%). The reaction enthalpies moved by a mean of 0.1 kJ/mol (0.04%). That leaves out 1 whose repeat hadn't ended.", "products_less_reactants": {"enthalpy_at_298_K_kJ_per_mol": {"ωB97M-V": 127.5, "PBE0-D3(BJ)": 121.5, "r²SCAN-D4": 120.1, "ωB97M(2)": 131.3, "CCSD(T)": 132.5}, "agreement": "The 5 values agree on its sign. They span 12 kJ/mol, or 10% of ωB97M-V's.", "its_parts_kJ_per_mol": {"ωB97M-V electronic energy": 134.3, "spin–orbit shift": 0.0, "PBE0-D3(BJ) zero-point energy": -4.7, "heating to 298 K": -2.0}, "PBE0-D3(BJ)_entropy_at_298_K_J_per_mol_K": 157, "ωB97M-V_Gibbs_energy_at_1_bar_kJ_per_mol": {"298 K": 81, "500 K": 46, "700 K": 12}, "D3(BJ)_dispersion's_part_of_PBE0's_value_kJ_per_mol": 18.3}, "the_broken_bond_in_PBE0-D3(BJ)": {"ligand": "thf", "distances_Å": {"La–O": 2.452}, "bond_order": 0.38, "relaxed_force_constant_N_per_m": 80, "ligand's_intrinsic_charge_e": 0.21, "ligand's_Bader_charge_e": 0.07, "electronic_energy_to_part_the_unrelaxed_fragments_kJ_per_mol": 135, "their_relaxation_afterwards_kJ_per_mol": {"the rest": -3, "the ligand": -4}}, "ceilings_on_the_rate": {"method": "A rough ceiling, as no path was searched: the equilibrium constant, times the rate at which the two products would rejoin if every collision of hard spheres 5 Å across did so, and at most kT/h. A barrier to rejoining, a change of spin or the need to line up makes the real rate lower, perhaps by powers of ten. It's the forward rate alone, in the high-pressure limit, so a small molecule at a reactor's pressure can be far slower, and a surface far faster. The rates aren't checked against measurements, and an error of 10 kJ/mol changes one 8-fold at 300 °C. The methods share their entropies, whose error can be tenfold too, and isn't in the spread.", "200 °C": {"log10_of_the_rate_per_s": {"ωB97M-V": 4.1, "PBE0-D3(BJ)": 4.8, "r²SCAN-D4": 4.9, "ωB97M(2)": 3.7, "CCSD(T)": 3.6}, "spread_across_methods_in_powers_of_ten": 1.4, "in_ωB97M-V": {"set_by": "the products' parting", "ΔH_kJ_per_mol": 125, "log10_of_the_prefactor_of_exp(−ΔH/RT)_per_s": 17.9}}, "300 °C": {"log10_of_the_rate_per_s": {"ωB97M-V": 6.6, "PBE0-D3(BJ)": 7.2, "r²SCAN-D4": 7.3, "ωB97M(2)": 6.3, "CCSD(T)": 6.2}, "spread_across_methods_in_powers_of_ten": 1.1, "in_ωB97M-V": {"set_by": "the products' parting", "ΔH_kJ_per_mol": 123, "log10_of_the_prefactor_of_exp(−ΔH/RT)_per_s": 17.8}}, "400 °C": {"log10_of_the_rate_per_s": {"ωB97M-V": 8.4, "PBE0-D3(BJ)": 8.8, "r²SCAN-D4": 8.9, "ωB97M(2)": 8.1, "CCSD(T)": 8.0}, "spread_across_methods_in_powers_of_ten": 1.0, "in_ωB97M-V": {"set_by": "the products' parting", "ΔH_kJ_per_mol": 121, "log10_of_the_prefactor_of_exp(−ΔH/RT)_per_s": 17.8}}}, "species": [{"species": "LaCl3(thf)", "name": "trichloro(tetrahydrofuran)lanthanum", "formula": "C4H8Cl3LaO", "spin": "singlet", "starts_relaxed": {"by the learned potential": 32, "by DFT, until clearly higher": 3}, "in_PBE0-D3(BJ)": {"bonds_to_the_centre": [{"ligand": "Cl", "count": 2, "distances_Å": {"La–Cl": 2.606}, "bond_order": 0.94, "relaxed_force_constant_N_per_m": 146, "ligand's_intrinsic_charge_e": -0.44}, {"ligand": "Cl", "count": 1, "distances_Å": {"La–Cl": 2.617}, "bond_order": 0.9, "relaxed_force_constant_N_per_m": 137, "ligand's_intrinsic_charge_e": -0.46}, {"ligand": "thf", "count": 1, "distances_Å": {"La–O": 2.452}, "bond_order": 0.38, "relaxed_force_constant_N_per_m": 80, "ligand's_intrinsic_charge_e": 0.21}], "angles_degrees": {"Cl–La–Cl": [117, 118, 123], "Cl–La–O": [87, 98, 100]}, "centre's_charge_e": {"intrinsic": 1.14, "Bader": 2.12}, "dipole_moment_D": 6.13, "highest_filled_level_eV": -8.34, "orbital_gap_eV": 7.25, "zero_point_energy_kJ_per_mol": 318.7, "entropy_at_298_K_J_per_mol_K": 498, "strongest_harmonic_infrared_bands_[cm⁻¹,km/mol]": [[236, 28], [308, 255], [888, 92], [1058, 78], [3063, 32]], "atoms_Å": "La 0.000 0.000 0.000; Cl -0.582 -2.529 0.235; Cl 2.128 0.854 1.262; Cl -1.727 1.779 -0.801; C 3.721 -0.235 -2.207; C 3.242 0.895 -3.111; C 1.848 1.174 -2.583; O 1.393 -0.085 -2.016; C 2.465 -1.058 -2.048; H 4.538 -0.812 -2.638; H 4.036 0.154 -1.237; H 3.198 0.563 -4.150; H 3.875 1.779 -3.062; H 1.129 1.474 -3.344; H 1.862 1.918 -1.783; H 2.426 -1.639 -1.125; H 2.288 -1.725 -2.894"}}, {"species": "LaCl3", "name": "lanthanum trichloride", "formula": "Cl3La", "spin": "singlet", "starts_relaxed": {"by the learned potential": 16, "by DFT, until clearly higher": 3}, "in_PBE0-D3(BJ)": {"bonds_to_the_centre": [{"ligand": "Cl", "count": 3, "distances_Å": {"La–Cl": 2.573}, "bond_order": 1.01, "relaxed_force_constant_N_per_m": 160, "ligand's_intrinsic_charge_e": -0.4}], "angles_degrees": {"Cl–La–Cl": [119]}, "centre's_charge_e": {"intrinsic": 1.2, "Bader": 2.11}, "dipole_moment_D": 1.69, "highest_filled_level_eV": -8.9, "orbital_gap_eV": 6.33, "zero_point_energy_kJ_per_mol": 6.7, "entropy_at_298_K_J_per_mol_K": 358, "strongest_harmonic_infrared_bands_[cm⁻¹,km/mol]": [[311, 1], [326, 297]], "atoms_Å": "La 0.000 0.000 0.000; Cl 1.425 -1.490 -1.539; Cl 0.240 2.557 -0.159; Cl -1.061 -1.029 2.106"}}, {"species": "THF", "name": "tetrahydrofuran", "formula": "C4H8O", "smiles": "C1CCOC1", "spin": "singlet"}], "run_times": ["search over shapes, conformers and spins, with the learned potential OrbMol-v2, 3 runs (4 to 17 atoms): 16 to 80 s each on 4 vCPUs (AMD EPYC).", "PBE0-D3(BJ) relaxations and vibrations, in the DFT code (17 atoms): 839 s on 8 vCPUs (AMD EPYC).", "single points in four functionals, with PBE0's charges and bond orders, in the DFT code (17 atoms): 211 s on 8 vCPUs (AMD EPYC).", "PBE0-D3(BJ) relaxations and vibrations, in the DFT code, 2 runs (4 to 13 atoms): 22 to 248 s each on 4 vCPUs (AMD EPYC).", "single points in four functionals, with PBE0's charges and bond orders, in the DFT code, 2 runs (4 to 13 atoms): 46 to 87 s each on 4 vCPUs (AMD EPYC, Intel Xeon).", "PBE0 single points without and with spin–orbit coupling, in the DFT code (17 atoms): 27 s on 8 vCPUs (AMD EPYC).", "CCSD(T) in a triple-zeta basis, and MP2 in a quadruple-zeta one, in the DFT code (17 atoms): 551 s on 32 vCPUs (AMD EPYC).", "PBE0 single points without and with spin–orbit coupling, in the DFT code, 2 runs (4 to 13 atoms): 5 to 11 s each on 4 vCPUs (AMD EPYC).", "CCSD(T) in a triple-zeta basis, and MP2 in a quadruple-zeta one, in the DFT code (4 atoms): 38 s on 8 vCPUs (AMD EPYC).", "CCSD(T) in a triple-zeta basis, and MP2 in a quadruple-zeta one, in the DFT code (13 atoms): 18 s on 16 vCPUs (AMD EPYC).", "PBE0-D3(BJ) single points of the two unrelaxed fragments, in the DFT code (4 atoms): 11 s on 8 vCPUs (AMD EPYC)."]}